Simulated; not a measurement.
{"formula": "Sr2(Cl2)(SeO4)2", "space_group": "C2/m", "property": "electric field gradients and quadrupole couplings", "method": {"name": "r²SCAN", "program": "dft", "known_error": "In our tests on 74 crystals, 83 quadrupole couplings of various elements lay typically 10% from the measured ones, and within 25% four times in five, though small ones can be far off."}, "notes": ["The gradients are for atoms at rest. Vzz is the tensor's principal value of largest size. A coupling is the size of eQVzz/h, for the isotope's tabulated quadrupole moment Q (Stone, IAEA, INDC(NDS)-0833, 2021). A site's number counts its element's sites in the structure's order.", "The remaining notes are on the crystal's structure and ground state.", "The gap in r²SCAN is typically 20 to 30% too narrow, by our tests."], "structure": {"cell": {"a": 11.862, "b": 6.652, "c": 7.065, "beta": 101.02}, "sites": [["Sr", "4i", 0.2042, 0, 0.3101], ["Se", "4i", 0.1386, 0, 0.7507], ["Cl", "4i", 0.4909, 0, 0.8571], ["O", "4i", 0.0022, 0, 0.7542], ["O", "4i", 0.2152, 0, 0.9683], ["O", "8j", 0.1733, 0.1948, 0.6265]], "relaxed_in": "r²SCAN", "starting_structure": "a calculated one from the Alexandria database"}, "values": {"sites": {"Sr": {"Vzz_1e21_V_per_m2": -3.52, "asymmetry": 0.12, "isotope": "87Sr", "quadrupole_coupling_size_MHz": 25.9, "highest_NQR_line_MHz": 4.32}, "Se": {"Vzz_1e21_V_per_m2": 2.35, "asymmetry": 0.71}, "Cl": {"Vzz_1e21_V_per_m2": 56.4, "asymmetry": 0.02, "Vzz_axis": "towards a neighbouring Cl", "isotope": "35Cl", "quadrupole_coupling_size_MHz": 111, "highest_NQR_line_MHz": 55.7}, "O1": {"Vzz_1e21_V_per_m2": 17.5, "asymmetry": 0.04, "isotope": "17O", "quadrupole_coupling_size_MHz": 10.8, "highest_NQR_line_MHz": 3.24}, "O2": {"Vzz_1e21_V_per_m2": 17.3, "asymmetry": 0.05, "isotope": "17O", "quadrupole_coupling_size_MHz": 10.7, "highest_NQR_line_MHz": 3.21}, "O3": {"Vzz_1e21_V_per_m2": 16.7, "asymmetry": 0.05, "isotope": "17O", "quadrupole_coupling_size_MHz": 10.3, "highest_NQR_line_MHz": 3.09}}}, "ground_state": {"method": "r²SCAN", "program": "dft", "energy_above_hull_meV_per_atom": 88, "magnetic_order": "none"}, "notes_on_the_results": {"notes": ["By Löwdin's projections, Cl's p orbital along the axis of Vzz holds 1.05 electrons, and the two across it 1.97 each on average. These counts move charge from anions to cations, so they compare only between sites with like neighbours, and to about 0.03 electron. In our tests such counts followed large changes of a gradient, but not always those of about 10%."]}, "run_times": {"this_property": ["r²SCAN single point with electric field gradients (14 atoms, 180 k-points): 12 s on 16 vCPUs (Intel Xeon).", "r²SCAN single point (14 atoms, 180 k-points): 11 s on 16 vCPUs (Intel Xeon).", "Together these used 6.1 vCPU-minutes."]}}